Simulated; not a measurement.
{"formula": "Ca3Ce2HfN6", "space_group": "C2/m", "property": "refractive index and optical absorption", "method": {"name": "r²SCAN by independent particles, moved to HSE06's gap, without excitons, local fields, phonons or spin–orbit coupling", "program": "dft", "known_error": "In our tests on 54 crystals with direct gaps over 1.2 eV, it missed the refractive index measured below the gap by 3% on average, while Abbe numbers were about a quarter too high, and absorption near the edge was often only half the measured."}, "notes": ["r²SCAN misplaces the f levels of Ce, so the transitions from or to them are unreliable.", "The onsets share the error of HSE06's gap. In our three tests on gaps that end in an empty f level, HSE06 without spin–orbit coupling lay 0 to 1.1 eV above the measured optical gap.", "Coordinates of k are in the reciprocal axes of the conventional cell.", "The remaining notes are on the crystal's structure and ground state.", "The gap in r²SCAN is typically 20 to 30% too narrow, by our tests."], "structure": {"cell": {"a": 6.009, "b": 10.416, "c": 5.995, "beta": 109.49}, "sites": [["Ca", "2a", 0, 0, 0], ["Ca", "4g", 0, 0.3374, 0], ["Ce", "4h", 0, 0.167, 0.5], ["Hf", "2d", 0, 0.5, 0.5], ["N", "4i", 0.2556, 0, 0.717], ["N", "8j", 0.2309, 0.3419, 0.7191]], "relaxed_in": "r²SCAN", "starting_structure": "a calculated one from the Alexandria database"}, "values": {"refractive_index_at_long_wavelengths": 2.76, "electronic_permittivity": 7.61, "refractive_index_at_589_nm": 3.24, "refractive_index_at_589_nm_by_polarisation": {"perpendicular to the ab plane": 2.9, "along a": 3.39, "along b": 3.4}, "birefringence_at_long_wavelengths": 0.261, "birefringence_at_589_nm": 0.499, "abbe_number": null, "onset_of_direct_absorption_at_1_per_μm_eV": 2.24, "onset_above_band_gap_eV": 0.0, "onset_of_direct_absorption_at_10_per_μm_eV": 2.51, "direct_absorption_at_589_nm_per_μm": 0, "efficiency_of_an_ideal_solar_cell_0.5_μm_thick_by_direct_absorption_percent": 17.6}, "ground_state": {"method": "r²SCAN", "program": "dft", "energy_above_hull_meV_per_atom": 16, "magnetic_order": "none"}, "notes_on_the_results": {"notes": ["Every transition is moved up by 0.62 eV, which makes the least direct gap 2.24 eV, as in HSE06. That is also its band gap.", "The transition across r²SCAN's least direct gap, at the zone-boundary point k = (0, 1, 0), is weak: its Kane energy 2|p|²/m is 0.85 eV, as a mean over polarisations. No transition at that point up to 3.0 eV higher has a mean Kane energy of 1 eV.", "Some polarisation reaches 1 per μm at 2.24 eV, and at 2.50 eV all of them do, a spread of 0.26 eV. The first polarisation lies along b and the last nearly perpendicular to the ab plane, 90° apart.", "Up to 9 eV, the mean ε₂, smoothed by 0.1 eV, has peaks of 7.9 at 3.1 eV and 7.5 at 4.1 eV.", "The mean index rises by 0.5580 from 656 to 486 nm, for an Abbe number of 4.0, which doesn't count, since the crystal absorbs at or near those wavelengths.", "Sunlight (AM1.5G) offers 9.9 mA/cm² above the band gap of 2.24 eV, of which a film 500 nm thick on a mirror, with no reflection at its front, absorbs 9.9. With only the radiative loss of a perfect absorber with that gap, a film's efficiency would be 17.6%."]}, "run_times": {"this_property": ["HSE06 single point with band energies (12 atoms, 4×4×4 k-mesh, bands at 3 k-points): 93 s on 16 vCPUs (Intel Xeon).", "r²SCAN single point with independent-particle optics (12 atoms, 96 k-points, 24-point k-mesh for the optics, 137 bands, k·p interpolation between the k-points): 1.8 min on 4 vCPUs (Intel Xeon).", "r²SCAN single point with independent-particle optics (12 atoms, 96 k-points, 1 k-point for the optics, 62 empty bands): 37 s on 4 vCPUs (Intel Xeon).", "Together these used 35 vCPU-minutes."]}}